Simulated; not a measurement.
{"material": "amorphous Ge₂₈Te₆₂Se₁₀", "nominal_atomic_percent": {"Ge": 28.0, "Se": 10.0, "Te": 62.0}, "how_its_cells_were_made": "A learned potential (a NEP) cooled 6 melts of about 100 atoms (starting temperature 1200 K) at 0.7 K/ps, under 0.3 GPa, and another, PET-MAD, annealed them. VASP, in r²SCAN+rVV10 without spin, then relaxed each glass's atoms and volume at 0 K. The melts were cooled under a load, which was chosen to bring six trial glasses near their measured densities. So fast a quench leaves more disorder than a real glass has, and the composition may really crystallise or unmix.", "cell": "Number 5 of 6. One cell's values scatter about the glass's.", "atoms_in_the_cell": {"Ge": 28, "Se": 10, "Te": 62}, "structure": {"method": "A learned potential's quench, last relaxed in r²SCAN+rVV10 by our DFT code.", "cubic_cell_side_angstrom": 15.05, "positions_angstrom": {"Ge": [[0.39, 2.93, 4.75], [3.08, 6.26, 13.27], [10.02, 3.44, 12.69], [3.85, 0.45, 10.35], [5.17, 14.34, 7.18], [9.27, 8.43, 6.84], [0.06, 0.57, 9.94], [13.21, 6.09, 5.43], [14.99, 1.89, 0.99], [9.19, 13.47, 10.91], [11.35, 12.08, 6.69], [12.87, 12.15, 9.93], [3.54, 10.91, 2.27], [1.29, 13.82, 1.11], [0.88, 9.32, 9.55], [6.42, 14.42, 3.27], [3.77, 10.77, 7.79], [5.23, 12.01, 0.75], [6.84, 5.38, 12.62], [11.44, 0.64, 8.89], [7.22, 2.38, 5.23], [4.81, 6.53, 9.99], [8.06, 11.16, 13.77], [5.74, 7.7, 6.59], [13.66, 1.93, 12.65], [3.75, 0.46, 5.41], [3.61, 14.19, 13.26], [10.35, 3.76, 6.74]], "Se": [[5.7, 0.9, 8.9], [7.97, 3.59, 7.09], [2.12, 1.16, 8.88], [5.32, 7.11, 13.33], [2.16, 12.57, 14.32], [11.58, 10.6, 8.7], [3.73, 13.24, 11.08], [4.09, 14.06, 3.5], [5.56, 14.07, 14.66], [5.89, 10.26, 14.4]], "Te": [[1.76, 8.56, 13.19], [4.96, 7.29, 2.89], [1.87, 5.41, 7.12], [2.4, 1.15, 1.46], [10.79, 5.32, 4.66], [2.48, 5.27, 10.81], [2.95, 8.51, 1.41], [14.99, 14.73, 12.45], [1.14, 0.52, 5.45], [8.7, 2.73, 3.14], [6.94, 1.29, 1.55], [13.74, 14.04, 8.19], [14.18, 4.05, 6.8], [7.7, 7.06, 5.04], [6.13, 11.83, 7.81], [4.78, 5.44, 7.47], [8.67, 6.7, 11.26], [13.66, 2.77, 10.19], [5.35, 10.58, 4.21], [3.5, 8.95, 5.84], [2.77, 4.51, 0.26], [9.26, 2.55, 10.34], [13.16, 10.86, 4.81], [9.17, 13.45, 14.57], [10.92, 11.98, 1.13], [7.47, 14.79, 5.68], [1.92, 12.48, 7.47], [9.12, 10.86, 5.58], [9.58, 9.18, 14.55], [4.69, 2.81, 4.8], [13.66, 9.21, 0.36], [5.59, 3.95, 10.87], [11.42, 1.67, 14.01], [10.84, 14.02, 3.06], [3.85, 1.7, 12.66], [7.01, 8.88, 8.54], [13.37, 13.54, 4.0], [10.96, 5.88, 12.54], [14.22, 7.67, 13.14], [11.42, 1.46, 6.26], [12.94, 8.08, 7.09], [10.93, 4.93, 8.92], [5.23, 4.93, 1.44], [1.15, 11.87, 2.86], [8.02, 3.89, 14.37], [0.14, 6.76, 9.97], [7.71, 11.35, 11.23], [8.46, 8.47, 1.94], [3.46, 9.43, 10.03], [13.9, 14.6, 0.4], [9.4, 13.91, 8.38], [12.27, 7.35, 1.8], [14.79, 3.76, 14.2], [14.96, 11.15, 11.18], [7.27, 12.07, 2.47], [14.62, 6.53, 3.25], [2.08, 4.95, 4.33], [11.53, 13.08, 11.99], [13.53, 2.56, 3.05], [7.97, 0.46, 11.97], [0.15, 10.06, 7.12], [10.65, 9.36, 3.56]]}}, "density": {"method": "The volume that VASP's r²SCAN+rVV10 gave after the learned potential's quench.", "known_error": "It was about 4% under the measured density in 32 chalcogenide glasses and films.", "g_per_cm3": 5.23}, "thermal_conductivity": {"method": "Calculated by the harmonic theory of Allen and Feldman, in r²SCAN+rVV10 without spin, by our plane-wave PAW DFT code. That relaxed the cell's atoms again at its volume, to 0.003 eV/Å, and found its force constants by perturbation theory, at 300 eV and Γ. They were interpolated to 4×4×4 wavevectors. The long-ranged forces of the Born charges are left out in this cell, where the filled and empty levels at that k-point, which may be a defect's, lie within 0.5 eV, and the levels there are smeared by 0.05 eV. A mode's diffusivity sums its couplings to the others by the heat flux, and we gave that sum's delta function a Gaussian's standard deviation of 0.3 meV, which is four spacings of the lower half of the modes. The modes have Bose–Einstein statistics, and the structure is frozen at every temperature. Anharmonicity, the long free paths of sound waves, any electrons' heat and a film's interfaces are left out.", "known_error": "It usually reads low, and it failed its check on changes. For about 35 chalcogenide glasses and films at room temperature, it gave a median of about 0.75 of the measured value, and 0.6 to 1.15 for eight in ten. Most bulk selenides read about 0.7, as did Ge₂Sb₂Te₅, the best-measured film, while one laboratory's films and two Te-rich glasses mostly read high. It followed the changes among bulk Ge–Ga–Se glasses, but among like tellurides it did worse than assuming none. Other temperatures are unchecked, and many such glasses soften or crystallise below 600 K.", "cautions": ["Some of these results are doubtful; see the notes after them."], "at_300_k_w_per_m_k": 0.126, "along_x_y_and_z_at_300_k_w_per_m_k": [0.127, 0.115, 0.136], "by_temperature_w_per_m_k": {"100 K": 0.119, "150 K": 0.123, "200 K": 0.125, "250 K": 0.126, "300 K": 0.126, "400 K": 0.127, "500 K": 0.127, "600 K": 0.127}, "notes_on_the_results": {"cautions": ["In this cell, some interpolated modes away from Γ are imaginary, and are left out."]}}, "run_times": ["r²SCAN+rVV10 relaxation, perturbation theory and Allen–Feldman sums in our DFT code (100 atoms): 2,880 s on 16 vCPUs (AMD EPYC)."]}